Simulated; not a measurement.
{"formula": "NbC", "space_group": "Fm-3m", "property": "the optical frequencies, with the atoms that move in each", "method": {"name": "lattice dynamics at Γ, starting from the crystal as relaxed in MS2", "program": "VASP 6.6.1", "run_in": "MS2", "as_run": ["VASP calculated the vibrations at Γ from displacements in MS2, for the relaxed crystal."], "in_general": "The harmonic frequencies at the zone centre of the primitive cell are calculated in the ground state's own method and magnetic order, for a metal or an insulator. They leave out the longitudinal shift, anharmonicity and the rest of the zone, so they can't show that a crystal is stable. Against 15 or more crystals' measurements, r²SCAN's and HSE06's highest frequency was typically 2 or 3% off, more if soft. Our DFT code gives the force constants, or VASP the forces on displaced atoms, from which our own scripts take them. The scripts impose the crystal's symmetry and the acoustic sum rule, and find the modes."}, "notes": ["VASP calculated the vibrations at Γ from displacements in MS2, for the relaxed crystal."], "structure": {"cell": {"a": 4.467}, "sites": [["Nb", "4a", 0, 0, 0], ["C", "4b", 0.5, 0.5, 0.5]], "relaxed_in": "MS2", "starting_structure": "a measured one from the Crystallography Open Database"}, "values": {"lowest_optical_vibration_at_Γ_in_cm⁻¹": 544, "highest_vibration_at_Γ_without_the_longitudinal_shift_in_cm⁻¹": 544}, "notes_on_the_results": {"notes": ["Optical vibrations at Γ in cm⁻¹: 544 (×3). Its kinetic energy is 89% C and 11% Nb.", "Each element's frequency in cm⁻¹, if one of its atoms moved in every primitive cell, all in step, with the other atoms held, as a root mean square over sites and directions: Nb 184 and C 512. That leaves out the forces between an atom and its own copies, the nearest 3.2 Å away, so an atom that moved alone could be far faster. The root mean square of all the frequencies at Γ, with the three acoustic ones as zero, is 384 cm⁻¹."]}, "run_times": {"this_calculation": ["VASP, MS2 forces in one displaced cell for Γ phonons, 2 runs (2 atoms, 21×21×21 k-mesh): 43 to 48 s each on 16 vCPUs (AMD EPYC)."]}}